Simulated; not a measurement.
{"series": "The ions of RhI(CO)ₙ, in the gas", "what_changes": "the number of CO ligands, n", "about": "These values are gathered from the members' own records, and the series may have further members that aren't given here. A pair of members is compared in the methods that have both. The methods disagree on it if two put it in opposite orders, each by more than any stated margin, and it's otherwise too close to tell if one is within that margin. Signs are counted likewise. A percentage is null where the mean size is within the margin. Agreement between methods doesn't show that they're right.", "quantities": [{"quantity": "the vertical ionisation energy, in eV", "methods_and_checks": ["Single points in PySCF, in a triple-zeta basis with diffuse functions (quadruple zeta for CCSD(T)), on ωB97X-D3(BJ) structures, with a shared spin–orbit shift and, unless the value is vertical, zero-point energy. A member may never have been made. The check that follows covers only the members that are marked as within it. On 24 measured vertical ionisation energies of transition metals' compounds (d⁰ and d¹⁰ halides and oxides, metallocenes and two carbonyls), ωB97M-V is off by a mean of 0.22 eV (2.3%), which passes the limit of 5% that was set beforehand, as do its trends."], "members": [{"member": "RhI", "note": "The spin–orbit shift, which is only rough for a transition metal's ions, is 0.27 eV for this value.", "ωB97M-V": 8.27, "PBE0-D3(BJ)": 8.23, "r²SCAN-D4": 8.13, "B2GP-PLYP-D3(BJ)": 8.29, "CCSD(T)": 8.26}, {"member": "RhI(CO)2", "ωB97M-V": 8.76, "PBE0-D3(BJ)": 8.81, "r²SCAN-D4": 8.81, "B2GP-PLYP-D3(BJ)": 8.89, "CCSD(T)": 8.82}, {"member": "RhI(CO)3", "ωB97M-V": 8.58, "PBE0-D3(BJ)": 8.62, "r²SCAN-D4": 8.63, "B2GP-PLYP-D3(BJ)": 8.67, "CCSD(T)": 8.61}], "agreement": {"margin": 0.05, "all methods": {"on_each_member's_sign": {"agree": 3, "disagree": 0}, "on_each_pair's_order": {"agree": 3, "disagree": 0}}, "PBE0-D3(BJ) against ωB97M-V": {"on_each_member's_sign": {"agree": 3, "disagree": 0}, "on_each_pair's_order": {"agree": 3, "disagree": 0}, "mean_difference": 0.0167, "mean_absolute_difference_as_percent_of_the_mean_size": 0.5, "mean_absolute_difference_in_changes_between_members_as_percent_of_their_mean_size": 18.4}, "r²SCAN-D4 against ωB97M-V": {"on_each_member's_sign": {"agree": 3, "disagree": 0}, "on_each_pair's_order": {"agree": 3, "disagree": 0}, "mean_difference": -0.0133, "mean_absolute_difference_as_percent_of_the_mean_size": 0.9, "mean_absolute_difference_in_changes_between_members_as_percent_of_their_mean_size": 38.8}, "B2GP-PLYP-D3(BJ) against ωB97M-V": {"on_each_member's_sign": {"agree": 3, "disagree": 0}, "on_each_pair's_order": {"agree": 3, "disagree": 0}, "mean_difference": 0.08, "mean_absolute_difference_as_percent_of_the_mean_size": 0.9, "mean_absolute_difference_in_changes_between_members_as_percent_of_their_mean_size": 22.4}, "CCSD(T) against ωB97M-V": {"on_each_member's_sign": {"agree": 3, "disagree": 0}, "on_each_pair's_order": {"agree": 3, "disagree": 0}, "mean_difference": 0.0267, "mean_absolute_difference_as_percent_of_the_mean_size": 0.4, "mean_absolute_difference_in_changes_between_members_as_percent_of_their_mean_size": 14.3}}}, {"quantity": "the adiabatic ionisation energy, in eV", "methods_and_checks": ["Single points in PySCF, in a triple-zeta basis with diffuse functions (quadruple zeta for CCSD(T)), on ωB97X-D3(BJ) structures, with a shared spin–orbit shift and, unless the value is vertical, zero-point energy. A member may never have been made. Each ion has the lowest form that any start reached. Other isomers weren't searched for, and may lie lower. The check that follows covers only the members that are marked as within it. On 23 measured adiabatic ionisation energies of transition metals' compounds (small oxides, carbonyls, Cp compounds and three monofluorides), ωB97M-V is off by a mean of 0.22 eV (2.9%), which passes the limit of 5% that was set beforehand, as do its trends."], "members": [{"member": "RhI", "note": "The spin–orbit shift, which is only rough for a transition metal's ions, is 0.27 eV for this value. The doublet of RhI⁺ lies too close to its quartet to be sure of its spin.", "ωB97M-V": 8.28, "PBE0-D3(BJ)": 8.22, "r²SCAN-D4": 8.12, "B2GP-PLYP-D3(BJ)": 8.29, "CCSD(T)": 8.26}, {"member": "RhI(CO)2", "ωB97M-V": 8.74, "PBE0-D3(BJ)": 8.76, "r²SCAN-D4": 8.76, "B2GP-PLYP-D3(BJ)": 9.04, "CCSD(T)": 8.8}, {"member": "RhI(CO)3", "note": "In B2GP-PLYP-D3(BJ) the adiabatic ionisation energy is above the vertical one, by up to 0.10 eV in electronic energy, which a method's own lowest structures and states couldn't give. These are single points on ωB97X-D3(BJ)'s, so at least one of the two values is poor there.", "ωB97M-V": 8.58, "PBE0-D3(BJ)": 8.6, "r²SCAN-D4": 8.62, "B2GP-PLYP-D3(BJ)": 8.91, "CCSD(T)": 8.64}], "agreement": {"margin": 0.05, "all methods": {"on_each_member's_sign": {"agree": 3, "disagree": 0}, "on_each_pair's_order": {"agree": 3, "disagree": 0}}, "PBE0-D3(BJ) against ωB97M-V": {"on_each_member's_sign": {"agree": 3, "disagree": 0}, "on_each_pair's_order": {"agree": 3, "disagree": 0}, "mean_difference": -0.00667, "mean_absolute_difference_as_percent_of_the_mean_size": 0.4, "mean_absolute_difference_in_changes_between_members_as_percent_of_their_mean_size": 17.4}, "r²SCAN-D4 against ωB97M-V": {"on_each_member's_sign": {"agree": 3, "disagree": 0}, "on_each_pair's_order": {"agree": 3, "disagree": 0}, "mean_difference": -0.0333, "mean_absolute_difference_as_percent_of_the_mean_size": 0.9, "mean_absolute_difference_in_changes_between_members_as_percent_of_their_mean_size": 43.5}, "B2GP-PLYP-D3(BJ) against ωB97M-V": {"on_each_member's_sign": {"agree": 3, "disagree": 0}, "on_each_pair's_order": {"agree": 3, "disagree": 0}, "mean_difference": 0.213, "mean_absolute_difference_as_percent_of_the_mean_size": 2.5, "mean_absolute_difference_in_changes_between_members_as_percent_of_their_mean_size": 69.6}, "CCSD(T) against ωB97M-V": {"on_each_member's_sign": {"agree": 3, "disagree": 0}, "on_each_pair's_order": {"agree": 3, "disagree": 0}, "mean_difference": 0.0333, "mean_absolute_difference_as_percent_of_the_mean_size": 0.5, "mean_absolute_difference_in_changes_between_members_as_percent_of_their_mean_size": 17.4}}}, {"quantity": "the adiabatic electron affinity, in eV", "methods_and_checks": ["Single points in PySCF, in a triple-zeta basis with diffuse functions (quadruple zeta for CCSD(T)), on ωB97X-D3(BJ) structures, with a shared spin–orbit shift and, unless the value is vertical, zero-point energy. A member may never have been made. Each ion has the lowest form that any start reached. Other isomers weren't searched for, and may lie lower. The check that follows covers only the members that are marked as within it. On 36 measured adiabatic electron affinities of transition metals' compounds (mostly oxides and carbonyls, with only two halides), ωB97M-V is off by a mean of 0.20 eV (9.8%), which passes the limit of 12% that was set beforehand, as do its trends."], "members": [{"member": "RhI", "note": "In the reference determinant of CCSD(T), RhI⁻ is a mixture of spins (⟨S²⟩ is 1.34, against 0.75 for a pure doublet), which makes CCSD(T) less sure.", "ωB97M-V": 1.67, "PBE0-D3(BJ)": 1.57, "r²SCAN-D4": 1.67, "B2GP-PLYP-D3(BJ)": 1.68, "CCSD(T)": 1.67}, {"member": "RhI(CO)2", "ωB97M-V": 2.36, "PBE0-D3(BJ)": 2.4, "r²SCAN-D4": 2.49, "B2GP-PLYP-D3(BJ)": 2.55, "CCSD(T)": 2.44}, {"member": "RhI(CO)3", "ωB97M-V": 1.63, "PBE0-D3(BJ)": 1.8, "r²SCAN-D4": 2.0, "B2GP-PLYP-D3(BJ)": 1.86, "CCSD(T)": 1.68}], "agreement": {"margin": 0.05, "all methods": {"on_each_member's_sign": {"agree": 3, "disagree": 0}, "on_each_pair's_order": {"agree": 2, "disagree": 0, "too_close_to_tell": 1}}, "PBE0-D3(BJ) against ωB97M-V": {"on_each_member's_sign": {"agree": 3, "disagree": 0}, "on_each_pair's_order": {"agree": 2, "disagree": 0, "too_close_to_tell": 1}, "mean_difference": 0.0367, "mean_absolute_difference_as_percent_of_the_mean_size": 5.5, "mean_absolute_difference_in_changes_between_members_as_percent_of_their_mean_size": 37.0}, "r²SCAN-D4 against ωB97M-V": {"on_each_member's_sign": {"agree": 3, "disagree": 0}, "on_each_pair's_order": {"agree": 2, "disagree": 0, "too_close_to_tell": 1}, "mean_difference": 0.167, "mean_absolute_difference_as_percent_of_the_mean_size": 8.8, "mean_absolute_difference_in_changes_between_members_as_percent_of_their_mean_size": 50.7}, "B2GP-PLYP-D3(BJ) against ωB97M-V": {"on_each_member's_sign": {"agree": 3, "disagree": 0}, "on_each_pair's_order": {"agree": 2, "disagree": 0, "too_close_to_tell": 1}, "mean_difference": 0.143, "mean_absolute_difference_as_percent_of_the_mean_size": 7.6, "mean_absolute_difference_in_changes_between_members_as_percent_of_their_mean_size": 30.1}, "CCSD(T) against ωB97M-V": {"on_each_member's_sign": {"agree": 3, "disagree": 0}, "on_each_pair's_order": {"agree": 2, "disagree": 0, "too_close_to_tell": 1}, "mean_difference": 0.0433, "mean_absolute_difference_as_percent_of_the_mean_size": 2.3, "mean_absolute_difference_in_changes_between_members_as_percent_of_their_mean_size": 11.0}}}, {"quantity": "the peak of the total cross section for ionisation by electrons, in Å²", "methods_and_checks": ["The binary-encounter-Bethe (BEB) model, on PySCF's Hartree–Fock orbitals with its threshold moved to DFT's ionisation energy, or on G₀W₀'s levels from ωB97X-D3(BJ). Both have core potentials beyond Ne. On 1 measured peak cross section of a transition metal's compound, BEB on Hartree–Fock's levels is off by 0.30 Å² (2.0%), but that is too few to judge."], "members": [{"member": "RhI", "BEB on Hartree–Fock's levels": 11.7, "BEB on G₀W₀'s levels": 12.7}, {"member": "RhI(CO)2", "BEB on Hartree–Fock's levels": 14.8, "BEB on G₀W₀'s levels": 17.2}, {"member": "RhI(CO)3", "BEB on Hartree–Fock's levels": 17.4, "BEB on G₀W₀'s levels": 20.1}], "agreement": {"BEB on G₀W₀'s levels against BEB on Hartree–Fock's levels": {"on_each_member's_sign": {"agree": 3, "disagree": 0}, "on_each_pair's_order": {"agree": 3, "disagree": 0}, "mean_difference": 2.03, "mean_absolute_difference_as_percent_of_the_mean_size": 13.9, "mean_absolute_difference_in_changes_between_members_as_percent_of_their_mean_size": 29.8}}}, {"quantity": "the mean static electronic polarisability, in Å³", "methods_and_checks": ["ωB97M-V without its VV10 term, in PySCF, with all electrons in x2c-TZVPPall and diffuse functions. The polarisability is the electronic part alone, from the dipole in small static fields. The check that follows covers only the members that are marked as within it. On 16 measured polarisabilities (of hydrides, halides, three metallocenes and OsO4), ωB97M-V is off by a mean of 0.31 Å³ (3.6%), which passes the limit of 6% that was set beforehand, as do its trends."], "members": [{"member": "RhI", "note": "It has no value, since the dipole didn't change linearly with the field."}, {"member": "RhI(CO)2", "ωB97M-V": 15.5}, {"member": "RhI(CO)3", "ωB97M-V": 17.3}]}]}